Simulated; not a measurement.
{"formula": "Sr3ZnSb2O9", "space_group": "P-3m1", "property": "Seebeck coefficient against doping and temperature", "of": {"carriers": "electrons"}, "method": {"name": "Boltzmann equation at a constant relaxation time, on HSE06's bands with spin–orbit coupling, as our own script fitted them to its levels and r²SCAN's", "program": "The DFT code and BoltzTraP2 26.3.1", "known_error": "In our only tests with gaps over 1 eV in r²SCAN, on three oxides and TiCoSb, whose gaps reach 2.2 eV, it fell short of all 14 measured coefficients, typically by a third."}, "notes": ["BoltzTraP2 interpolated the bands from 129 k-points that symmetry leaves distinct, and misses further points near the edges by about 3 meV.", "Each mass is that of one parabolic band with as many electrons and the same conductivity or Seebeck coefficient.", "The values without an axis are for grains of all orientations side by side.", "While one sign of carrier conducts, the coefficient depends on how the relaxation time changes with energy, and not on its length. The second set of values has scattering in proportion to the density of states, which in doped crystals missed measurements by more, nearly always falling short, and sometimes had the wrong sign.", "The highest power factor is sought among the dopings of 10¹⁷ to 10²¹ per cm³ that give the coefficient the carriers' own sign, and leave the Fermi level within 0.5 eV of the gap.", "Doping only moves the Fermi level in the static crystal's bands, which is crude at 10²¹ per cm³. Phonon drag and polarons are left out, and whether the crystal can be so doped or so heated isn't calculated.", "The remaining notes are on the crystal's structure and ground state.", "The gap of an oxide of Zn, Cd, In or tetravalent Sn in r²SCAN is often half the real one."], "caution": "Some of these results are doubtful; see the notes after them.", "structure": {"cell": {"a": 5.648, "c": 6.961}, "sites": [["Sr", "1a", 0, 0, 0], ["Sr", "2d", "1/3", "2/3", 0.3504], ["Zn", "1b", 0, 0, 0.5], ["Sb", "2d", "1/3", "2/3", 0.8281], ["O", "3e", 0.5, 0, 0], ["O", "6i", 0.1691, 0.8309, 0.6753]], "relaxed_in": "r²SCAN", "starting_structure": "a calculated one, made by putting other elements into a structure from the Materials Project or the Crystallography Open Database and relaxing it with the learned potential PET-OMat"}, "values": {"net_doping_per_cm3": [1e+18, 1e+19, 1e+20, 1e+21], "seebeck_coefficient_microvolt_per_K": {"300 K": [-315, -137, -36, null], "600 K": [-404, -214, -70, null], "900 K": [-458, -264, -101, null]}, "seebeck_coefficient_with_scattering_by_density_of_states_microvolt_per_K": {"300 K": [-267, -100, -20, null], "600 K": [-355, -169, -42, null], "900 K": [-407, -216, -64, null]}, "seebeck_coefficient_by_axis_microvolt_per_K": {"a": {"300 K": [-315, -137, -36, null], "600 K": [-405, -215, -71, null], "900 K": [-459, -265, -103, null]}, "c": {"300 K": [-314, -136, -35, null], "600 K": [-403, -212, -69, null], "900 K": [-456, -262, -98, null]}}, "conductivity_over_relaxation_time_1e18_per_ohm_m_s": {"300 K": [0.11, 1.1, 10, null], "600 K": [0.11, 1.1, 9.9, null], "900 K": [0.11, 1.0, 9.7, null]}, "conductivity_over_relaxation_time_by_axis_1e18_per_ohm_m_s": {"a": {"300 K": [0.12, 1.1, 10, null], "600 K": [0.11, 1.1, 10, null], "900 K": [0.11, 1.1, 10, null]}, "c": {"300 K": [0.1, 1.0, 9.0, null], "600 K": [0.1, 0.99, 8.9, null], "900 K": [0.096, 0.95, 8.7, null]}}, "fermi_level_above_the_conduction_band_bottom_eV": {"300 K": [-0.03, 0.06, 0.3, null], "600 K": [-0.11, 0.02, 0.29, null], "900 K": [-0.22, -0.03, 0.27, null]}, "conductivity_mass_in_electron_masses": {"300 K": [0.25, 0.26, 0.28, null], "600 K": [0.26, 0.26, 0.28, null], "900 K": [0.27, 0.27, 0.29, null]}, "seebeck_mass_in_electron_masses": {"300 K": [0.25, 0.25, 0.26, null], "600 K": [0.25, 0.25, 0.26, null], "900 K": [0.25, 0.25, 0.26, null]}, "highest_power_factor_over_relaxation_time_1e10_W_per_m_K2_s": {"300 K": 2.1, "600 K": 5.7, "900 K": 10}, "doping_at_that_power_factor_per_cm3": {"300 K": 1e+19, "600 K": 3e+19, "900 K": 6e+19}, "seebeck_coefficient_at_that_power_factor_microvolt_per_K": {"300 K": -134, "600 K": -134, "900 K": -133}, "gap_of_these_bands_eV": 2.5}, "ground_state": {"method": "r²SCAN", "program": "dft", "energy_above_hull_meV_per_atom": 21, "magnetic_order": "none"}, "notes_on_the_results": {"notes": ["The bands are r²SCAN's, corrected by a fit to HSE06's own levels at 36 k-points. Near the edges the fit misses a point that is left out of it by about 5 meV, on average.", "The bands have a gap of 2.50 eV, against a gap of 1.52 eV in r²SCAN with spin–orbit coupling.", "Within 0.3 eV of their bottom, the conduction bands have minima at Γ (one valley).", "A null Seebeck coefficient at one doping is where the Fermi level would lie over 0.5 eV beyond the gap, which wasn't calculated."]}, "run_times": {"this_property": ["r²SCAN+SOC single point with band energies, 4 runs (15 atoms, 4×4×4 k-mesh): from 12 s (bands at 12 k-points) to 34 s (bands at 122 k-points) on 16 vCPUs (Intel Xeon), summing to 89 s.", "Gaussian-process model of a hybrid's correction to the bands, 3 runs: 1 s each on 4 vCPUs (Intel Xeon), summing to 3 s.", "HSE06+SOC single point with band energies, 2 runs (15 atoms, 18 k-points, light settings): 2.0 min (bands at 18 k-points) and 2.4 min (bands at 12 k-points) on 16 vCPUs (Intel Xeon).", "BoltzTraP2, band interpolation and Boltzmann transport (15 atoms, 10 bands, 129 irreducible k-points): 5 s on 4 vCPUs (Intel Xeon).", "BoltzTraP2, band interpolation and search for valleys (15 atoms, 10 bands, 129 irreducible k-points): 3 s on 4 vCPUs (Intel Xeon).", "Together these used 96 vCPU-minutes."]}}